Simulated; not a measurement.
{"formula": "TiPd2Pt5", "space_group": "Pbam", "property": "electric field gradients and quadrupole couplings", "method": {"name": "r²SCAN", "program": "our DFT code", "known_error": "These runs use's own PAW data, which differ from the ground state's."}, "notes": ["The gradients are for atoms at rest. Vzz is the tensor's principal value of largest size. A coupling is the size of eQVzz/h, for the isotope's tabulated quadrupole moment Q (Stone, IAEA, INDC(NDS)-0833, 2021). A site's number counts its element's sites in the structure's order.", "Spin–orbit coupling is left out, which can move the gradients at and beside Pt. In our tests it moved some heavy elements' by next to nothing, and Bi's in Bi₂Se₃ by over half."], "caution": "Some of these results are doubtful; see the notes after them.", "values": {"sites": {"Ti": {"Vzz_1e21_V_per_m2": -2.1, "asymmetry": 0.64, "isotope": "49Ti", "quadrupole_coupling_size_MHz": 12.5, "highest_NQR_line_MHz": 2.57}, "Pd": {"Vzz_1e21_V_per_m2": -2.66, "asymmetry": 0.18, "isotope": "105Pd", "quadrupole_coupling_size_MHz": 42.5, "highest_NQR_line_MHz": 12.7}, "Pt1": {"Vzz_1e21_V_per_m2": 9.19, "asymmetry": 0.5, "Vzz_axis": "along a (towards a neighbouring Ti)"}, "Pt2": {"Vzz_1e21_V_per_m2": 3.17, "asymmetry": 0.38, "Vzz_axis": "at 18° to its shortest bond (to Ti)"}, "Pt3": {"Vzz_1e21_V_per_m2": -5.98, "asymmetry": 0.19, "Vzz_axis": "at 37° to its shortest bond (to Pd)"}}}, "structure": {"cell": {"a": 5.524, "b": 11.169, "c": 3.914}, "sites": [["Ti", "2a", 0, 0, 0], ["Pd", "4h", 0.2473, 0.1237, 0.5], ["Pt", "2c", 0, 0.5, 0], ["Pt", "4g", 0.0048, 0.7582, 0], ["Pt", "4h", 0.248, 0.88, 0.5]], "relaxed_in": "r²SCAN", "starting_structure": "a calculated one from the Alexandria database"}, "ground_state": {"method": "r²SCAN", "program": "our DFT code", "energy_above_hull_meV_per_atom": 33, "magnetic_order": "none"}, "notes_on_the_results": {"notes": ["By Löwdin's projections in our DFT code, Pt1's d orbitals hold 8.97 electrons, and dxy + dx²−y² − (dxz + dyz)/2 − dz² is +0.04, with z along the axis of Vzz; Pt2's d orbitals hold 9.01 electrons, and dxy + dx²−y² − (dxz + dyz)/2 − dz² is +0.01, with z along the axis of Vzz; Pt3's d orbitals hold 8.97 electrons, and dxy + dx²−y² − (dxz + dyz)/2 − dz² is +0.01, with z along the axis of Vzz. These counts move charge from anions to cations, so they compare only between sites with like neighbours, and to about 0.03 electron. A positive imbalance makes Vzz more positive, but uneven p orbitals, which aren't counted, often outweigh it.", "The gradient at Pd, Pt1, Pt2 and Pt3 is what is left of large parts that cancel. In our repeats of gradients over 0.3 × 10²¹ V/m² that passed our other checks, our DFT code's and VASP's sizes differed by over a quarter at 3 of 36 sites of Pd.", "At Ti and Pd, a coarser mesh of k-points may change the gradient by up to a quarter, or by 0.04 × 10²¹ V/m² where it is small.", "We haven't compared a gradient at Pt1, Pt2 and Pt3 with measurement, so the known error doesn't cover it."]}, "run_times": {"this_property": ["Our DFT code, r²SCAN single point with electric field gradients (16 atoms, 792 k-points): 3.1 min on 4 vCPUs (Intel Xeon).", "Our DFT code, r²SCAN single point with electric field gradients on a coarser k-mesh as a check (16 atoms, 378 k-points): 94 s on 4 vCPUs (Intel Xeon).", "Our DFT code, r²SCAN single point (16 atoms, 378 k-points): 42 s on 16 vCPUs (Intel Xeon).", "Together these used 30 vCPU-minutes."]}}